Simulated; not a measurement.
{"formula": "MnB2", "space_group": "P6/mmm", "property": "pair of antisites", "of": {"defect": "B and Mn on each other's sites", "ends_as": "another defect, in which an exchanged atom lies far from the site that it was given", "charge": 0}, "method": {"name": "r²SCAN supercell, relaxed in a fixed cell", "program": "dft", "known_error": "It wasn't checked against measurement; in seven tests a larger cell changed it by up to 0.34 eV, and may change it by more where the two atoms aren't neighbours or leave their sites."}, "notes": ["Two nearby atoms of unlike elements, from among B and Mn, were exchanged in an antiferromagnetic supercell of 96 atoms that repeats every 10.0 Å, and all atoms were relaxed in the fixed cell.", "The remaining notes are on the crystal's structure and ground state.", "r²SCAN can give a metal moments that are too large, or that the real one lacks, and can choose the wrong order."], "caution": "Some of these results are doubtful; see the notes after them.", "structure": {"cell": {"a": 3.005, "c": 3.02}, "sites": [["Mn", "1a", 0, 0, 0], ["B", "2d", "1/3", "2/3", 0.5]], "relaxed_in": "r²SCAN", "starting_structure": "a measured one from the Crystallography Open Database"}, "values": {"energy_to_exchange_two_nearby_atoms_eV": 6.02}, "ground_state": {"method": "r²SCAN", "program": "dft", "energy_above_hull_meV_per_atom": 3, "magnetic_order": "antiferromagnetic"}, "notes_on_the_results": {"notes": ["The cheapest pair that stays exchanged is B–Mn (3.78 Å), whose exchange takes 6.02 eV.", "The exchanged Mn ends 0.9 Å from the site that it was given, so the energy is that of what the swap turns into, and not of a plain pair of antisites. The distances that shorten by 0.4 Å or more, to under 3.6 Å, are 2 B–Mn from 3.01 to 2.16 Å, 1 B–B from 2.30 to 1.67 Å, 1 B–Mn from 3.02 to 2.40 Å, 6 B–B from 2.30 to 1.86 Å, 1 Mn–Mn from 3.78 to 3.02 Å, 2 B–B from 3.01 to 1.91 Å and 11 more, which may include new bonds. Besides, 2 B and 1 Mn move by 0.8 to 1.6 Å.", "The exchanged atoms' moments: Mn −2.2 μB, against −2.9 on its own site. Each is counted in a sphere whose size follows the atom's shortest bond, so part of a change can come from that. It has a net moment of 0.84 μB.", "A learned potential (PET-OMat) gave DFT its first guess. It also pushed the atoms around this pair to look for other minima, and the lowest that it reached in that way led DFT to the form that counts. Also relaxed: B–Mn (3.78 Å) from its first guess, 0.08 eV higher. B–Mn (2.30 Å) doesn't count, since on relaxing one of the two atoms goes back to its own site."]}, "run_times": {"this_property": ["The learned potential PET-OMat, relaxations of a supercell with an antisite pair, 2 runs (96 atoms, 1 defect position): 31 to 79 s each on 16 vCPUs (AMD EPYC).", "r²SCAN relaxation in a fixed cell, 4 runs (96 atoms, 3×3×3 k-mesh, spin-polarised): from 2.3 min (5 steps) to 11 min (16 steps) on 16 vCPUs (AMD EPYC), summing to 22 min.", "r²SCAN single point, 6 runs (spin-polarised): from 23 s (6 atoms, 3,072 k-points) to 10 min (96 atoms, 192 k-points) on 16 vCPUs (AMD EPYC), summing to 26 min.", "r²SCAN single point (6 atoms, 432 k-points, spin-polarised): 5 s on 4 vCPUs (AMD EPYC).", "Together these used 13 vCPU-hours.", "Its runs, timed or not, include those on the perfect crystal."]}}